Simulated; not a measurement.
{"formula": "LiAlS2", "space_group": "Pna2_1", "property": "effective masses", "method": {"name": "r²SCAN without spin–orbit coupling or phonons, as the bare bands' conductivity masses, averaged over each edge's carriers at 300 K", "program": "The DFT code and BoltzTraP2 26.3.1", "known_error": "In our tests against HSE06 with spin–orbit coupling, r²SCAN's mean masses were 8% off for the electrons of 12 semiconductors and 13% off for the holes of nine, which were mostly too light."}, "notes": ["A carrier's mass is the harmonic mean over directions.", "The distance to the next band is the least at one k-point, among the states within 0.1 eV of the edge.", "Coordinates of k are in the reciprocal axes of the conventional cell.", "The remaining notes are on the crystal's structure and ground state.", "The gap in r²SCAN is typically 20 to 30% too narrow, by our tests."], "values": {"electron_mass_mₑ": 0.93, "electron_masses_by_direction_mₑ": {"along c": 0.49, "along b": 1.1, "along a": 3.8}, "electron_density_of_states_mass_mₑ": 3.7, "effective_density_of_conduction_states_at_300_K_per_cm3": 1.8e+20, "conduction_bottom_at": "near k = (0.42, 0.08, 0.33)", "distance_to_the_next_conduction_band_eV": 0.0, "hole_mass_mₑ": 2.5, "hole_masses_by_direction_mₑ": {"along c": 1.9, "along a": 2.3, "along b": 4.3}, "hole_density_of_states_mass_mₑ": 4.1, "effective_density_of_valence_states_at_300_K_per_cm3": 2.1e+20, "valence_top_at": "Γ", "distance_to_the_next_valence_band_eV": 0.0}, "structure": {"cell": {"a": 6.509, "b": 7.871, "c": 6.21}, "sites": [["Li", "4a", 0.0846, 0.1225, 0], ["Al", "4a", 0.0737, 0.626, 0.0046], ["S", "4a", 0.0639, 0.6134, 0.3687], ["S", "4a", 0.0957, 0.1392, 0.3933]], "relaxed_in": "r²SCAN", "starting_structure": "a calculated one from the Materials Project"}, "ground_state": {"method": "r²SCAN", "program": "dft", "energy_above_hull_meV_per_atom": 0, "magnetic_order": "none"}, "run_times": {"this_property": ["r²SCAN single point with band energies, 6 runs (16 atoms, 36 k-points): from 7 s (bands at 39 k-points) to 29 s (bands at 320 k-points) on 16 vCPUs, summing to 92 s.", "r²SCAN single point with band energies (16 atoms, 36 k-points, bands at 1 k-point): 12 s on 4 vCPUs (Intel Xeon).", "BoltzTraP2, band interpolation and Boltzmann transport (16 atoms, 10 bands, 733 irreducible k-points): 18 s on 4 vCPUs (AMD EPYC).", "Together these used 27 vCPU-minutes."]}}